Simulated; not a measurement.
{"formula": "Co3RuAl4", "space_group": "P4/mmm", "property": "electric field gradients and quadrupole couplings", "method": {"name": "r²SCAN", "program": "dft", "known_error": "In our tests on 74 crystals, none a known magnet or with a U, 83 quadrupole couplings lay typically 10% from the measured ones, but small ones can be far off, and in four salts with nearly degenerate d orbitals Fe's Mössbauer splittings were mostly 1.6 to 3 times too large."}, "notes": ["The gradients are for atoms at rest. Vzz is the tensor's principal value of largest size. A coupling is the size of eQVzz/h, for the isotope's tabulated quadrupole moment Q (Stone, IAEA, INDC(NDS)-0833, 2021). A site's number counts its element's sites in the structure's order.", "The gradients are those of the magnetic state, whose order, uneven filling of the orbitals or slight distortion can give a site a gradient or an asymmetry that the structure's symmetry forbids. Where it makes a site's atoms differ, the largest is given. An NQR line leaves out the hyperfine field of that order, which would split it.", "The remaining notes are on the crystal's structure and ground state.", "r²SCAN puts the magnetic metals Cr, Fe and Co too low in energy beside many of their compounds, so one that has been made can seem unstable, most of all where that element is among its competing phases.", "r²SCAN can give a metal moments that are too large, or that the real one lacks, and can choose the wrong order."], "caution": "Some of these results are doubtful; see the notes after them.", "structure": {"cell": {"a": 2.887, "c": 11.433}, "sites": [["Co", "1a", 0, 0, 0], ["Co", "2g", 0, 0, 0.2428], ["Ru", "1b", 0, 0, 0.5], ["Al", "2h", 0.5, 0.5, 0.1227], ["Al", "2h", 0.5, 0.5, 0.3679]], "relaxed_in": "r²SCAN", "starting_structure": "a calculated one from the Alexandria database"}, "values": {"sites": {"Co1": {"Vzz_1e21_V_per_m2": -2.15, "asymmetry": 0.32, "isotope": "59Co", "quadrupole_coupling_size_MHz": 21.8, "highest_NQR_line_MHz": 4.63}, "Co2": {"Vzz_1e21_V_per_m2": -1.62, "asymmetry": 0.2, "isotope": "59Co", "quadrupole_coupling_size_MHz": 16.4, "highest_NQR_line_MHz": 3.5}, "Ru": {"Vzz_1e21_V_per_m2": 2.38, "asymmetry": 0.91, "isotope": "101Ru", "quadrupole_coupling_size_MHz": 26.5, "highest_NQR_line_MHz": 7.12}, "Al1": {"Vzz_1e21_V_per_m2": -0.13, "asymmetry": 0.9, "Vzz_axis": "at right angles to c", "isotope": "27Al", "quadrupole_coupling_size_MHz": 0.464, "highest_NQR_line_MHz": 0.125}, "Al2": {"Vzz_1e21_V_per_m2": 0.04, "asymmetry": 0.13, "Vzz_axis": "along c", "isotope": "27Al", "quadrupole_coupling_size_MHz": 0.145, "highest_NQR_line_MHz": 0.043}}}, "ground_state": {"method": "r²SCAN", "program": "dft", "energy_above_hull_meV_per_atom": 16, "magnetic_order": "antiferromagnetic"}, "notes_on_the_results": {"notes": ["By Löwdin's projections, Al1's p orbital along the axis of Vzz holds 0.82 electrons, and the two across it 0.80 each on average; Al2's p orbital along the axis of Vzz holds 0.75 electrons, and the two across it 0.76 each on average. These counts move charge from anions to cations, so they compare only between sites with like neighbours, and to about 0.03 electron. In our tests an imbalance of under 0.2 electron followed the gradient poorly.", "At Co1, Co2 and Ru, a coarser mesh of k-points may change the gradient by up to a quarter, or by 0.04 × 10²¹ V/m² where it is small.", "Where the asymmetry is near 1, Vzz's sign and axis say little.", "The remaining notes are on the crystal's structure and ground state.", "In its magnetic order, a distortion strains the crystal by up to 0.9%, which is averaged out in the structure that is given."]}, "run_times": {"this_property": ["r²SCAN single point with electric field gradients, 2 runs (16 atoms, spin-polarised): 67 s (432 k-points) and 1.9 min (960 k-points) on 16 vCPUs (AMD EPYC).", "r²SCAN single point (16 atoms, 432 k-points, spin-polarised): 81 s on 16 vCPUs (AMD EPYC).", "Together these used 70 vCPU-minutes."]}}